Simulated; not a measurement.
{"material": "GaN with B on 16.7% of the cation sites, as a (0001) film at +2% biaxial strain", "series": ["GaN with 8 X on cation sites, in a cell of 48 formula units, as a film at +2% strain: the element X changes", "Wurtzites with 8 B on cation sites, in a cell of 48 formula units, as a film at +2% strain: the host changes", "GaN with n B on cation sites, in a cell of 48 formula units, as a film at +2% strain: the number n changes", "GaN with 8 B on cation sites, in a cell of 48 formula units, as a film: the strain changes"], "method": "Plane-wave PAW DFT in our DFT code, with static nuclei, in a neutral periodic cell of 48 formula units, Ga40B8N48. Structures were searched with the learned potential PET-MAD, which also proposed the steps, and relaxed on r²SCAN+rVV10's forces at the k-point (¼, ¼, ¼). Values in r²SCAN, PBEsol and LDA are each relaxed again in that functional, on its own lattice, and HSE06's are single points on the r²SCAN+rVV10 structures. Energies, gaps and charges are taken on four k-points that include Γ, after a search for lower electronic states, which also tries spin in the main method, and in the others if the gap is narrow. A gap is between the last filled and the first empty level there, a defect's included. The smooth cutoff is centred at 570 eV, or 510 eV in HSE06. The film is a bulk cell with no surfaces, whose plane is held at this strain from the same composition's stress-free wurtzite phase (positive is tensile). Its height is free. The cations are in one fixed quasi-random arrangement. Coordinations are Hoppe's effective ones, with their weighted bond lengths. The dopants' and vacancies' sites aren't searched again in the reversed state, so it can differ in energy. Uniform reversal is a climbing elastic band on which the columns of atoms along c are held in step. The atoms are otherwise free. A barrier is its top over the starting state. That top wasn't tested for a second unstable direction, so a lower way may lie beside it. The polarisation is half the charge that a reversal moves along c, by Berry phases. Those phases, and the images' and the reversed state's energies, are at (¼, ¼, ¼). The steepest slope is the field along c at which the band's own path would run downhill throughout. Nothing is relaxed in a field, so it only estimates the intrinsic coercive field. Real films switch by nuclei and moving walls, at lower fields. The free path holds no atoms, and its barrier depends on the cell's size. It was searched with PET-MAD, on which its way between the saddles rests. The other methods have only the saddle that is highest in the main one.", "known_errors": ["The checks against measurements give mean differences, for r²SCAN+rVV10 unless another method is named. Our marks were set beforehand. A value's is in brackets, and changes between compositions or stresses have to be within 50% of their size, with 80% going the right way.", "The polarisation, against the remanent one of AlScN, AlBN, AlYN, AlGdN, GaScN and ZnMgO films: 7% off on 15 values (mark 10%); the changes are 37% off; 6 of 6 go the right way. This met our marks.", "The steepest slope of a uniform reversal's energy against its polarisation, in stress-free cells, against alloy films' coercive fields: 4.0 times as large on 9 values (mark 50%). This missed our marks. In clamped AlScN it's 6 times. Films switch by nuclei and moving walls.", "That slope's relative changes, against those of coercive fields: the changes are 39% off; 12 of 14 go the right way. This met our marks.", "Barriers have no measured values. Other dopants weren't checked, nor the effects of vacancies.", "VASP's r²SCAN+rVV10 differs by 1% on 6 barriers (of 228 meV per formula unit on average).", "In undoped crystals, on 24 barriers (of 409 meV per formula unit on average), the differences from the RPA are 3% for r²SCAN+rVV10, 4% for r²SCAN, 8% for PBEsol, 4% for LDA and 2% for HSE06.", "The free path is searched twice, the second time harder, and the lower sound one is kept. ", "Our DFT code warns that the Berry phases' mesh is coarse, but 2×2×4 k-points changed 7 polarisations by 0.2% at most.", "Another quasi-random arrangement of the dopants changed 12 uniform barriers by 4% on average, and 19 meV per formula unit at most."], "starting_state": {"r²SCAN+rVV10": {"a_A": 3.132, "c_A": 4.972, "c_over_a": 1.588, "mean_u": 0.3782, "least_and_most_buckling_of_a_column_A": [0.5, 0.81], "volume_per_cation_site_A3": 21.11, "by_element": {"Ga": {"coordination": 4.0, "bond_A": 1.949, "bader_charge_e": 1.66}, "B": {"coordination": 3.7, "bond_A": 1.616, "bader_charge_e": 2.22}, "N": {"coordination": 3.2, "bond_A": 1.825, "bader_charge_e": -1.75}}, "mean_stress_in_the_plane_GPa": 6.6}, "gap_eV": {"r²SCAN+rVV10": 2.18, "HSE06": 3.07}}, "uniform_reversal": {"by the layered hexagonal structure": {"motion": "Each buckled layer flattens, and buckles the other way.", "barrier_meV_per_formula_unit": {"r²SCAN+rVV10": 382.1, "r²SCAN": 371.2, "PBEsol": 377.9, "LDA": 393.3, "HSE06": 376.4}, "polarisation_uC_per_cm2": {"r²SCAN+rVV10": 137.9, "r²SCAN": 137.5, "PBEsol": 137.5, "LDA": 139.7}, "steepest_slope_as_a_field_there_and_back_MV_per_cm": {"r²SCAN+rVV10": [36.4, 35.8], "r²SCAN": [35.7, 34.4], "PBEsol": [36.2, 35.6], "LDA": [39.2, 37.3]}, "reversed_state's_energy_meV_per_formula_unit": {"r²SCAN+rVV10": 3.9, "r²SCAN": 4.9, "PBEsol": 2.3, "LDA": 1.6}, "r²SCAN+rVV10": {"anions'_mean_travel_against_the_cations_A": 1.203, "effective_charge_of_an_anion_over_that_travel_e": -3.02, "images": {"charge_switched_uC_per_cm2": [0.0, 2.4, 14.3, 35.4, 60.6, 87.1, 114.0, 142.3, 188.8, 226.8, 254.1, 270.2, 275.7], "energy_meV_per_formula_unit": [0.0, 5.7, 48.1, 148.6, 253.7, 330.8, 371.1, 383.1, 333.3, 209.6, 86.3, 18.0, 3.9], "largest_force_left_eV_per_A": 0.07}}, "top": {"r²SCAN+rVV10": {"a_A": 3.132, "c_A": 5.115, "c_over_a": 1.633, "mean_u": 0.5035, "least_and_most_buckling_of_a_column_A": [-0.05, 0.02], "volume_per_cation_site_A3": 21.72, "by_element": {"Ga": {"coordination": 3.4, "bond_A": 1.901, "bader_charge_e": 1.69}, "B": {"coordination": 2.8, "bond_A": 1.48, "bader_charge_e": 2.26}, "N": {"coordination": 2.5, "bond_A": 1.731, "bader_charge_e": -1.78}}, "mean_stress_in_the_plane_GPa": -0.3}, "gap_eV": {"r²SCAN+rVV10": 1.85, "HSE06": 2.73}}}}, "lowest_free_path_found": {"search": "PET-MAD relaxed 10 paths, towards 1 reversed state. The one that was kept, by its r²SCAN+rVV10 top, began as the route by the layered hexagonal structure, taken by single columns. It has 21 high summits in PET-MAD, of which r²SCAN+rVV10 refined 1.", "barrier_meV_per_formula_unit": {"r²SCAN+rVV10": 104.2, "r²SCAN": 100.9, "PBEsol": 95.2, "LDA": 100.7, "HSE06": 97.0}, "r²SCAN+rVV10": {"barrier_eV_per_cell": 5.0, "barrier_over_the_lowest_uniform_one": 0.27, "columns_at_the_top": {"under a fifth of the way": 13, "on their way": 1, "over four fifths of the way": 10}}, "top": {"r²SCAN+rVV10": {"a_A": 3.132, "c_A": 5.049, "c_over_a": 1.612, "mean_u": 0.481, "least_and_most_buckling_of_a_column_A": [-0.76, 0.92], "volume_per_cation_site_A3": 21.44, "by_element": {"Ga": {"coordination": 3.9, "bond_A": 1.947, "bader_charge_e": 1.66}, "B": {"coordination": 3.9, "bond_A": 1.647, "bader_charge_e": 2.2}, "N": {"coordination": 3.4, "bond_A": 1.85, "bader_charge_e": -1.75}}, "mean_stress_in_the_plane_GPa": 7.1}, "gap_eV": {"r²SCAN+rVV10": 2.51, "HSE06": 3.4}}}, "changes": {"from": "GaN with B on 16.7% of the cation sites, as a (0001) film at 0% biaxial strain", "the barrier to uniform reversal by the layered hexagonal structure, in meV per formula unit": {"r²SCAN+rVV10": -33.9, "r²SCAN": -25.8, "PBEsol": -32.1, "LDA": -43.7, "HSE06": -25.6, "methods_agree_on_the_sign": "yes"}, "the barrier on the lowest free path found, in meV per formula unit": {"r²SCAN+rVV10": -7.4, "r²SCAN": -3.3, "PBEsol": -13.1, "LDA": -16.5, "HSE06": -5.0, "methods_agree_on_the_sign": "yes"}, "the polarisation that reverses by the layered hexagonal structure, in μC/cm²": {"r²SCAN+rVV10": -4.2, "r²SCAN": -3.8, "PBEsol": -4.7, "LDA": -5.9, "methods_agree_on_the_sign": "yes"}}, "r²SCAN+rVV10_structure_at_the_top_by_the_layered_hexagonal_structure": {"cell_A": [[9.395, 0.0, 0.0], [0.0, 10.848, 0.0], [0.0, 0.0, 10.231]], "fractional_positions": {"Ga": "0.9850 0.0003 0.9829; 0.1619 0.2574 0.9741; 0.9919 0.1782 0.2250; 0.1652 0.4281 0.2141; 0.0146 0.9970 0.4524; 0.1786 0.2466 0.4627; 0.0055 0.1618 0.7123; 0.1876 0.4277 0.7226; 0.9916 0.5025 0.9502; 0.1675 0.7443 0.9676; 0.0016 0.6570 0.2264; 0.1659 0.9078 0.1956; 0.0109 0.4987 0.4878; 0.1856 0.7457 0.4696; 0.0122 0.6712 0.7118; 0.1765 0.9090 0.7389; 0.3461 0.9985 0.9683; 0.5116 0.2473 0.9993; 0.3293 0.1661 0.1950; 0.5029 0.4397 0.2212; 0.4778 0.2519 0.4400; 0.3372 0.1788 0.7437; 0.3409 0.5106 0.9832; 0.5111 0.7567 0.0087; 0.4883 0.9141 0.2350; 0.4860 0.7346 0.4299; 0.4853 0.9085 0.7018; 0.8235 0.2390 0.9436; 0.6717 0.1771 0.2436; 0.6489 0.0014 0.4663; 0.8336 0.2554 0.4900; 0.6431 0.1776 0.6925; 0.8255 0.4155 0.7154; 0.6623 0.5000 0.9450; 0.8247 0.7613 0.9427; 0.8205 0.9081 0.2444; 0.6453 0.4977 0.4945; 0.8305 0.7440 0.4926; 0.6443 0.6665 0.7148; 0.8264 0.9252 0.6919", "B": "0.3297 0.9938 0.4656; 0.4902 0.4308 0.7261; 0.3242 0.6686 0.2090; 0.3304 0.4995 0.4585; 0.3448 0.6622 0.7251; 0.6647 0.9990 0.9717; 0.8392 0.4193 0.2214; 0.7305 0.6295 0.2213", "N": "0.9936 0.9953 0.2251; 0.1698 0.2574 0.2324; 0.9988 0.1702 0.4506; 0.1964 0.4243 0.4709; 0.0051 0.9926 0.7139; 0.1664 0.2571 0.7085; 0.9962 0.1698 0.9907; 0.1664 0.4261 0.9700; 0.9758 0.4844 0.2252; 0.1837 0.7354 0.2245; 0.0049 0.6698 0.4582; 0.1954 0.9224 0.4693; 0.0064 0.5019 0.7165; 0.1987 0.7322 0.7164; 0.9902 0.6716 0.9842; 0.1584 0.9156 0.9691; 0.3299 0.9983 0.1787; 0.4966 0.2576 0.2244; 0.3328 0.1318 0.4699; 0.4688 0.4293 0.4318; 0.3379 0.0069 0.7605; 0.4882 0.2919 0.7185; 0.3336 0.1751 0.9726; 0.5078 0.4182 0.0109; 0.3261 0.5322 0.1986; 0.4682 0.7357 0.2257; 0.3321 0.6309 0.4701; 0.4634 0.9177 0.4590; 0.3609 0.5157 0.7397; 0.4664 0.7403 0.7147; 0.3421 0.6794 0.9728; 0.5332 0.9285 0.9814; 0.6584 0.0039 0.2633; 0.8280 0.2843 0.2206; 0.6567 0.1799 0.4716; 0.8292 0.4251 0.5123; 0.6498 0.0024 0.6794; 0.8290 0.2388 0.7168; 0.6634 0.1376 0.9682; 0.8276 0.4105 0.9292; 0.7060 0.5042 0.2265; 0.8120 0.7325 0.2218; 0.6546 0.6701 0.5025; 0.8348 0.9152 0.4668; 0.6326 0.4887 0.7164; 0.8329 0.7508 0.7173; 0.6621 0.6680 0.9393; 0.8032 0.9317 0.9735"}}, "run_times": ["one route's r²SCAN+rVV10 relaxations and elastic bands in our DFT code, with starts and steps from PET-MAD (96 atoms): 1,516 s on 8 vCPUs (Intel Xeon).", "a search for paths with PET-MAD, and its r²SCAN+rVV10 saddles in our DFT code, 2 runs (96 atoms): 2,854 to 4,580 s each on 16 vCPUs (Intel Xeon 6975P-C).", "r²SCAN+rVV10 single points in our DFT code, with a search for lower electronic states and Bader charges (96 atoms): 258 s on 16 vCPUs (Intel Xeon 6975P-C).", "the phases, bands and saddle relaxed again in r²SCAN, in our DFT code, with steps from PET-MAD (96 atoms): 1,473 s on 8 vCPUs (Intel Xeon).", "r²SCAN single points in our DFT code, with a search for lower electronic states (96 atoms): 41 s on 16 vCPUs (AMD EPYC).", "the phases, bands and saddle relaxed again in PBEsol, in our DFT code, with steps from PET-MAD (96 atoms): 810 s on 8 vCPUs (AMD EPYC).", "PBEsol single points in our DFT code, with a search for lower electronic states (96 atoms): 51 s on 16 vCPUs (Intel Xeon).", "the phases, bands and saddle relaxed again in LDA, in our DFT code, with steps from PET-MAD (96 atoms): 2,270 s on 8 vCPUs (Intel Xeon).", "LDA single points in our DFT code, with a search for lower electronic states (96 atoms): 73 s on 16 vCPUs (Intel Xeon).", "HSE06 single points in our DFT code, with a search for lower electronic states (96 atoms): 28 s on one H100.", "r²SCAN+rVV10 single points in our DFT code, with a search for lower electronic states and Berry phases (96 atoms): 84 s on 16 vCPUs (AMD EPYC).", "r²SCAN single points in our DFT code, with a search for lower electronic states and Berry phases (96 atoms): 89 s on 16 vCPUs (AMD EPYC).", "PBEsol single points in our DFT code, with a search for lower electronic states and Berry phases (96 atoms): 61 s on 16 vCPUs (AMD EPYC).", "LDA single points in our DFT code, with a search for lower electronic states and Berry phases (96 atoms): 114 s on 16 vCPUs (Intel Xeon)."]}